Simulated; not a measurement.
{"formula": "La6Sb3Se2S", "space_group": "C2/m", "property": "plasma frequency and Fermi velocity", "method": {"name": "r²SCAN+rVV10", "program": "The DFT code and BoltzTraP2 26.3.1", "known_error": "In our tests on 28 metals, its plasma frequencies missed the measured ones by 13% in the median and were mostly too high, most of all in the magnets Fe and FeSn, at 1.7 and 2.6 times the measured."}, "notes": ["BoltzTraP2 interpolated the bands from 10969 irreducible k-points. The sums over the Fermi surface are at 300 K, without spin–orbit coupling. The plasma frequency is Drude's, unscreened. All electrons are taken to have one mean free path λ, which isn't calculated. Correlations that make electrons heavier are left out."], "structure": {"cell": {"a": 19.305, "b": 4.45, "c": 8.848, "beta": 102.8}, "sites": [["La", "4i", 0.1607, 0, 0.5867], ["La", "4i", 0.1686, 0, 0.0784], ["La", "4i", 0.4988, 0, 0.2636], ["Sb", "2a", 0, 0, 0], ["Sb", "4i", 0.3318, 0, 0.6658], ["Se", "4i", 0.3339, 0, 0.1665], ["S", "2c", 0, 0, 0.5]], "relaxed_in": "r²SCAN+rVV10", "starting_structure": "a calculated one from the Alexandria database"}, "values": {"plasma_frequency_eV": 3.25, "rms_fermi_velocity_1e5_m_per_s": 5.37, "resistivity_times_mean_free_path_1e-16_ohm_m2": 26.0, "lowest_plasma_frequency_eV": 3.09, "highest_plasma_frequency_eV": 3.51, "resistivity_times_mean_free_path_along_best_axis_1e-16_ohm_m2": 22.4, "resistivity_times_mean_free_path_along_worst_axis_1e-16_ohm_m2": 28.3}, "ground_state": {"method": "r²SCAN+rVV10", "program": "dft", "energy_above_hull_meV_per_atom": 21, "magnetic_order": "none"}, "notes_on_the_results": {"notes": ["The plasma frequency is 3.51 eV at 5° from [10−1], 3.14 along b and 3.09 at 27° from the normal to the ab plane, with a root mean square of 3.25. On their own k-mesh, these sums have 0.43 states per eV and atom at the Fermi level.", "The resistivity times λ is 22.4 × 10⁻¹⁶ Ω m² at 7° from [10−1], 28.1 along b and 28.3 at 29° from the normal to the ab plane, with a harmonic mean of 26.0."]}, "run_times": {"this_property": ["r²SCAN+rVV10 single point with band energies, 19 runs (12 atoms, 144 k-points): from 20 s (bands at 69 k-points) to 2.0 min (bands at 1,567 k-points) on 16 vCPUs, summing to 23 min.", "BoltzTraP2, band interpolation and Boltzmann transport, 4 runs (12 atoms, 4 bands): from 3 s (69 irreducible k-points) to 5 s (1,171 irreducible k-points) on 4 vCPUs (AMD EPYC), summing to 15 s.", "BoltzTraP2, band interpolation and Boltzmann transport, 2 runs (12 atoms, 4 bands): 36 s (4,057 irreducible k-points) and 5.2 min (10,969 irreducible k-points) on 32 vCPUs (AMD EPYC).", "Together these used 9.2 vCPU-hours."]}}